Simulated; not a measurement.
{"formula": "Sr2CuFeO6", "space_group": "P4/mmm", "property": "band gap", "method": {"name": "HSE06, without phonons or spin–orbit coupling", "program": "dft", "known_error": "In our tests HSE06 left no gap in two magnets that are measured to have one of about 1 eV or more."}, "notes": ["The calculation keeps the crystal's symmetry, so it could miss a gap that needs orbitals or charges to order, or atoms to pair.", "The remaining notes are on the crystal's structure and ground state.", "r²SCAN+U can choose the wrong magnetic order, or give one to a crystal that really has none."], "caution": "The crystal's structure or ground state is in some doubt; see the notes after the results.", "values": {"band_gap_eV": 0.0, "sizes_of_the_largest_moments_within_atomic_spheres_μB": {"Fe": 3.4, "Cu": 0.19, "O": 0.11}}, "structure": {"cell": {"a": 3.836, "c": 7.667}, "sites": [["Sr", "2g", 0, 0, 0.2424], ["Cu", "1c", 0.5, 0.5, 0], ["Fe", "1d", 0.5, 0.5, 0.5], ["O", "2e", 0, 0.5, 0.5], ["O", "2f", 0, 0.5, 0], ["O", "2h", 0.5, 0.5, 0.2519]], "relaxed_in": "r²SCAN+U (U = 2.5 eV on Fe)", "starting_structure": "a calculated one, made by putting other elements into a structure from the Materials Project or the Crystallography Open Database and relaxing it with the learned potential PET-OMat"}, "ground_state": {"method": "r²SCAN+U", "program": "dft", "energy_above_hull_meV_per_atom": 62, "band_gap_eV": 0.0, "magnetic_order": "antiferromagnetic"}, "notes_on_the_results": {"notes": ["The remaining notes are on the crystal's structure and ground state.", "The crystal comes out as a metal with its U, which suits insulators: a U favours moments, and an order of charges or orbitals that would open a gap can be missed."]}, "run_times": {"this_property": ["HSE06 single point with band energies (20 atoms, 98 k-points, bands at 9 k-points, spin-polarised): 1.9 min on 16 vCPUs (AMD EPYC).", "HSE06 single point with band energies (20 atoms, 98 k-points, bands at 9 k-points, spin-polarised): 66 s on 32 vCPUs (AMD EPYC).", "PBEsol+U single point, 6 runs (20 atoms, 16 k-points, spin-polarised): 9 to 16 s each on 4 vCPUs (AMD EPYC), summing to 75 s.", "PBEsol+U search for the lowest filling of the orbitals (20 atoms, 16 k-points, spin-polarised, light settings): 8 s on 4 vCPUs (AMD EPYC).", "Together these used 72 vCPU-minutes."]}}